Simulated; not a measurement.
{"formula": "RbCrGe2Cl8", "space_group": "P-3", "property": "effective masses", "method": {"name": "r²SCAN+U+rVV10 without spin–orbit coupling or phonons, as the bare bands' conductivity masses, averaged over each edge's carriers at 300 K", "program": "The DFT code and BoltzTraP2 26.3.1"}, "notes": ["A carrier's mass is the harmonic mean over directions.", "The distance to the next band is the least at one k-point, among the states within 0.1 eV of the edge.", "A density-of-states mass is that of one band with both spins which would hold as many carriers.", "The moments are held in their order, which a real crystal may have lost at 300 K. Another order, even of nearly the same energy, can halve or double a heavy mass.", "These masses can depend strongly on the U, and with the same U two codes differed by a quarter in one of our tests. Real carriers in such a crystal may hop as small polarons, which are left out.", "The remaining notes are on the crystal's structure and ground state.", "In our tests on five chlorides and bromides, the gap in r²SCAN with a U was up to 1.5 eV too narrow.", "r²SCAN+U+rVV10 can choose the wrong magnetic order, or give one to a crystal that really has none."], "caution": "Some of these results are doubtful; see the notes after them.", "values": {"electron_mass_mₑ": 3.6, "electron_masses_by_direction_mₑ": {"in the ab plane": 2.5, "along c": 36}, "electron_density_of_states_mass_mₑ": 4.8, "effective_density_of_conduction_states_at_300_K_per_cm3": 2.6e+20, "conduction_bottom_at": "M", "distance_to_the_next_conduction_band_of_its_spin_eV": 0.05, "distance_to_the_conduction_bottom_of_the_other_spin_eV": 0.95, "hole_mass_mₑ": 3.3, "hole_masses_by_direction_mₑ": {"in the ab plane": 4.4, "along c": 2.3}, "hole_density_of_states_mass_mₑ": 3.7, "effective_density_of_valence_states_at_300_K_per_cm3": 1.8e+20, "valence_top_at": "A", "distance_to_the_next_valence_band_of_its_spin_eV": 0.17, "distance_to_the_valence_top_of_the_other_spin_eV": 0.14}, "structure": {"cell": {"a": 6.525, "c": 8.274}, "sites": [["Rb", "1a", 0, 0, 0], ["Cr", "1b", 0, 0, 0.5], ["Ge", "2d", "1/3", "2/3", 0.3373], ["Cl", "2d", "1/3", "2/3", 0.0646], ["Cl", "6g", 0.073, 0.3221, 0.6664]], "relaxed_in": "r²SCAN+U+rVV10 (U = 1 eV on Cr)", "starting_structure": "a calculated one from the Alexandria database"}, "ground_state": {"method": "r²SCAN+U+rVV10", "program": "dft", "energy_above_hull_meV_per_atom": 37, "magnetic_order": "ferromagnetic", "kind_of_order_is_decided_in_this_method": false}, "notes_on_the_results": {"notes": ["The remaining notes are on the crystal's structure and ground state.", "The magnetic order is undecided, since the lowest states are too close to rank with confidence.", "The gap depends on the order: in r²SCAN+U+rVV10 and on the same k-points, another state, with opposed spins and no net moment, has a gap that is 0.11 eV wider."], "on_the_method": {"known_error": "We have no test on magnets or on bands as narrow as its electrons' and holes', whose masses depend strongly on the functional and the U, and whose real carriers often hop as small polarons."}}, "run_times": {"this_property": ["r²SCAN+U+rVV10 single point with band energies, 6 runs (12 atoms, 144 k-points, spin-polarised): from 14 s (bands at 1 k-point) to 87 s (bands at 320 k-points) on 16 vCPUs (Intel Xeon), summing to 4.5 min.", "BoltzTraP2, band interpolation and Boltzmann transport (12 atoms, 6 bands, 418 irreducible k-points): 4 s on 4 vCPUs (AMD EPYC).", "Together these used 71 vCPU-minutes."]}}